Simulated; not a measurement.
{"formula": "Sc2Fe9Ga8", "space_group": "R-3m", "property": "relaxed structure and formation energy", "method": {"name": "r²SCAN", "program": "dft", "known_error": "On magnetic metals in our tests, it missed measured formation enthalpies by 0.08 eV per atom and volumes by 2% on average. Its competing phases and elements may have used any of our builds. Put on one zero, their energies agreed within 0.13 meV per atom in nine of ten, but about one magnetic run in fifty ended in another state."}, "notes": ["A learned potential took the relaxation's first steps, and DFT finished it. No distortion of lower symmetry was looked for, except any that an order of spins or orbitals brings, so the crystal may be unstable against one.", "The hull is built from a list of measured and predicted phases of these elements, in the same method. Most of those were relaxed by a learned potential and then loosely by DFT, which in a few left the potential's cell as it was.", "In our tests the cohesive energies of 22 transition metals missed by 0.4 eV per atom on average, and a compound carries its elements' errors in proportion.", "The states at the Fermi level are averaged over about 0.1 eV.", "A label such as Fe1 counts that element's sites, in the structure's order.", "The formation energy is relative to hcp Sc (ferromagnetic in r²SCAN, unlike the real metal; the moments lower that metal by about 40 meV per Sc atom), ferromagnetic bcc Fe and α-Ga.", "Our list of phases has no other structure of this formula, so none was compared.", "r²SCAN puts the magnetic metals Cr, Fe and Co too low in energy beside many of their compounds, so one that has been made can seem unstable, most of all where that element is among its competing phases. In our tests, the formation energies of CoSb, Co₂P, Zr₂Co, HfCo₂, FeGe, FeSi and Cr₃Si lay about 0.1 to 0.2 eV per atom above measured ones, but those of Pt's alloys with Cr or Fe (CrPt₃, FePt, FePt₃ and Fe₃Pt) lay about as far below.", "r²SCAN can give a metal moments that are too large, or that the real one lacks, and can choose the wrong order."], "caution": "Some of these results are doubtful; see the notes after them.", "values": {"formation_energy_eV_per_atom": -0.292, "energy_above_hull_meV_per_atom": 3, "cohesive_energy_eV_per_atom": 4.12, "band_gap_eV": 0.0, "states_at_fermi_level_per_eV_per_atom": 0.4, "unenhanced_sommerfeld_coefficient_mJ_per_K2_per_mol_of_atoms": 0.94, "density_g_per_cm3": 7.07, "volume_Å3_per_atom": 14.22, "magnetic_order": "antiferromagnetic", "kind_of_order_is_decided_in_this_method": false, "net_moment_μB_per_formula_unit": 0.0, "dimensions_of_bonding": 3, "is_polar": false, "nearest_neighbours_Å": {"Fe–Fe": 2.48, "Fe–Ga": 2.52, "Sc–Ga": 2.91}, "neighbours": {"Sc": "7 Ga (1 at 2.91 and 6 at 2.96 Å), 6 Fe (3 at 2.93 and 3 at 2.95 Å) and 1 Sc at 3.16 Å", "Fe1": "4 Fe at 2.51 Å and 6 Ga at 2.52 Å", "Fe2": "4 Fe (2 at 2.48 and 2 at 2.51 Å), 5 Ga (3 at 2.54 and 2 at 2.55 Å) and 2 Sc at 2.93 and 2.95 Å", "Ga1": "6 Fe (3 at 2.52 and 3 at 2.54 Å) and 1 Sc at 2.91 Å", "Ga2": "6 Fe (2 at 2.52, 2 at 2.54 and 2 at 2.55 Å), 3 Ga (2 at 2.83 and 1 at 3.00 Å) and 2 Sc at 2.96 Å"}, "lowest_mixture_of_other_formulas": [{"formula": "Fe3Ga", "space_group": "Pm-3m", "share_of_atoms": 0.421, "formation_energy_eV_per_atom": -0.126, "structure_is_from": "the Materials Project"}, {"formula": "ScFe6Ga6", "space_group": "Immm", "share_of_atoms": 0.342, "formation_energy_eV_per_atom": -0.275, "structure_is_from": "the Materials Project"}, {"formula": "ScGa2", "space_group": "Imma", "share_of_atoms": 0.237, "formation_energy_eV_per_atom": -0.624, "structure_is_from": "the Materials Project"}], "energy_above_that_mixture_meV_per_atom": 3}, "structure": {"cell": {"a": 8.65, "c": 12.508}, "sites": [["Sc", "6c", 0, 0, 0.3737], ["Fe", "9d", 0.5, 0, 0.5], ["Fe", "18h", 0.1654, 0.8346, 0.4982], ["Ga", "6c", 0, 0, 0.141], ["Ga", "18f", 0.3267, 0, 0]], "relaxed_in": "r²SCAN", "before_relaxation": {"source": "a guess, made by putting other elements into another crystal's structure, and relaxing or resizing it with learned potentials", "space_group": "R-3m", "cell": {"a": 8.652, "c": 12.466}, "sites": [["Sc", "6c", 0, 0, 0.3651], ["Fe", "9d", 0.5, 0, 0.5], ["Fe", "18h", 0.1654, 0.8346, 0.4965], ["Ga", "6c", 0, 0, 0.1362], ["Ga", "18f", 0.3225, 0, 0]]}}, "notes_on_the_results": {"notes": ["The magnetic order is undecided, since the lowest states are too close to rank with confidence."]}, "run_times": {"relaxation_and_ground_state": ["The learned potential PET-OMat, first guess at the structure, which DFT may not use (19 atoms): 9 s on 4 vCPUs (AMD EPYC).", "r²SCAN single point (19 atoms, 50 k-points, spin-polarised): 57 s on 4 vCPUs (Intel Xeon).", "r²SCAN single point, 3 runs (19 atoms, spin-polarised, light settings): from 36 s (175 k-points) to 44 s (196 k-points) on 16 vCPUs (Intel Xeon), summing to 2.0 min.", "r²SCAN relaxation, 3 runs (spin-polarised): from 40 s (19 atoms, 175 k-points, 5 steps) to 98 s (38 atoms, 108 k-points, 5 steps) on 16 vCPUs (Intel Xeon), summing to 3.4 min.", "r²SCAN single point (19 atoms, 175 k-points, light settings): 22 s on 4 vCPUs (Intel Xeon).", "r²SCAN single point, 50 runs (spin-polarised): from 11 s (19 atoms, 6×6×6 k-mesh, light settings) to 5.5 min (19 atoms, 175 k-points, light settings) on 16 vCPUs (Intel Xeon), summing to 50 min.", "r²SCAN single point with band energies (38 atoms, 200 k-points, bands at 60 k-points, spin-polarised): 3.2 min on 16 vCPUs (Intel Xeon).", "Together these used 16 vCPU-hours."]}}